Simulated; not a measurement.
{"formula": "Na2TlInF6", "space_group": "R3", "property": "band gap", "method": {"name": "HSE06, without phonons or spin–orbit coupling, but for the values that name the coupling", "program": "dft"}, "notes": ["The change that spin–orbit coupling makes to the gap is from HSE06 made self-consistent with it.", "In our tests on five halides of Tl or Pb, HSE06's gap with the coupling was 0.4 to 1.0 eV narrower than the measured one.", "Coordinates of k are in the reciprocal axes of the conventional cell."], "structure": {"cell": {"a": 5.884, "c": 15.896}, "sites": [["Na", "3a", 0, 0, 0], ["Na", "3a", 0, 0, 0.4826], ["Tl", "3a", 0, 0, 0.2141], ["In", "3a", 0, 0, 0.6846], ["F", "9b", 0.0253, 0.3543, 0.4138], ["F", "9b", 0.0357, 0.5966, 0.2643]], "relaxed_in": "r²SCAN", "starting_structure": "a calculated one from the Alexandria database"}, "values": {"band_gap_eV": 5.24, "gap_type": "indirect", "valence_top_at": "zone-boundary point k = (0, 0.5, 1)", "conduction_bottom_at": "zone-boundary point k = (0, 0, 1.5)", "least_direct_gap_eV": 5.52, "least_direct_gap_at": "zone-boundary point k = (0, 0, 1.5)", "band_gap_with_spin_orbit_eV": 5.14, "least_direct_gap_with_spin_orbit_eV": 5.42}, "ground_state": {"method": "r²SCAN", "program": "dft", "energy_above_hull_meV_per_atom": 42, "band_gap_eV": 4.44, "band_gap_with_spin_orbit_eV": 4.34, "magnetic_order": "none"}, "notes_on_the_results": {"on_the_method": {"known_error": "In our tests on ten ionic halides to which it gave 4 to 6 eV, HSE06 was 1.1 to 2.6 eV narrower than the measured band gap."}}, "run_times": {"this_property": ["HSE06 single point with band energies, 2 runs (10 atoms, bands at 3 k-points): 9 s (50 k-points) and 18 s (3×3×3 k-mesh) on 16 vCPUs.", "HSE06+SOC single point with band energies (10 atoms, 3×3×3 k-mesh, bands at 3 k-points): 43 s on 16 vCPUs (AMD EPYC).", "Together these used 19 vCPU-minutes."]}}